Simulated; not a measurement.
{"formula": "In2Sn4Bi", "space_group": "Cmmm", "property": "relaxed structure and formation energy", "method": {"name": "r²SCAN", "program": "dft", "known_error": "On alloys and other crystals with few anions or none in our tests, it missed measured formation enthalpies by 0.05 eV per atom and volumes by 1.5% on average. Its competing phases and elements may have used any of our builds. Put on one zero, their energies agreed within 0.13 meV per atom in nine of ten, but about one magnetic run in fifty ended in another state."}, "notes": ["A learned potential took the relaxation's first steps, and DFT finished it. No distortion of lower symmetry was looked for, except any that an order of spins or orbitals brings, so the crystal may be unstable against one.", "The hull is built from a list of measured and predicted phases of these elements, in the same method. Most of those were relaxed by a learned potential and then loosely by DFT, which in a few left the potential's cell as it was.", "Without spin–orbit coupling, which lowers free atoms of Tl, Pb, Bi and Po, the cohesive energy is too high.", "The states at the Fermi level are averaged over about 0.1 eV.", "A label such as Sn1 counts that element's sites, in the structure's order.", "The formation energy is relative to tetragonal In, grey Sn and rhombohedral Bi.", "Our list of phases has no other structure of this formula, so none was compared.", "r²SCAN puts grey tin, the reference for Sn, about 0.1 eV per atom too far below white tin, the metal (against the real difference in Mehl et al., arXiv:2010.07168). So a metal's formation energy can be about 0.1 eV too high for each Sn atom, as our fit to measured intermetallics also finds, with a wide scatter. That changes its energy above the hull only where elemental Sn is a competing phase."], "structure": {"cell": {"a": 3.433, "b": 28.98, "c": 4.005}, "sites": [["In", "4i", 0, 0.2054, 0], ["Sn", "4i", 0, 0.0747, 0], ["Sn", "4j", 0, 0.3577, 0.5], ["Bi", "2c", 0.5, 0, 0.5]], "relaxed_in": "r²SCAN", "before_relaxation": {"source": "a calculated one from the Alexandria database", "space_group": "Cmmm", "cell": {"a": 3.473, "b": 29.521, "c": 3.963}, "sites": [["In", "4i", 0, 0.2053, 0], ["Sn", "4i", 0, 0.0741, 0], ["Sn", "4j", 0, 0.3601, 0.5], ["Bi", "2c", 0.5, 0, 0.5]]}}, "values": {"formation_energy_eV_per_atom": 0.179, "energy_above_hull_meV_per_atom": 207, "cohesive_energy_eV_per_atom": 2.7, "band_gap_eV": 0.0, "states_at_fermi_level_per_eV_per_atom": 0.53, "unenhanced_sommerfeld_coefficient_mJ_per_K2_per_mol_of_atoms": 1.25, "density_g_per_cm3": 7.61, "volume_Å3_per_atom": 28.46, "magnetic_order": "none", "formation_energy_with_spin_orbit_eV_per_atom": 0.181, "band_gap_with_spin_orbit_eV": 0.0, "states_at_fermi_level_with_spin_orbit_per_eV_per_atom": 0.52, "dimensions_of_bonding": 3, "is_polar": false, "nearest_neighbours_Å": {"In–In": 3.1, "In–Sn": 3.21, "Sn–Sn": 3.29, "Sn–Bi": 3.41}, "neighbours": {"In": "4 In (2 at 3.10 and 2 at 3.43 Å) and 4 Sn at 3.21 Å", "Sn1": "6 Sn (4 at 3.29 and 2 at 3.43 Å) and 4 Bi at 3.41 Å", "Sn2": "4 In at 3.21 Å and 6 Sn (4 at 3.29 and 2 at 3.43 Å)", "Bi": "8 Sn at 3.41 Å and 2 Bi at 3.43 Å"}, "lowest_mixture_of_other_formulas": [{"formula": "Sn", "share_of_atoms": 0.571}, {"formula": "InBi", "space_group": "F-43m", "share_of_atoms": 0.286, "formation_energy_eV_per_atom": -0.087, "structure_is_from": "the Materials Project"}, {"formula": "In", "space_group": "Cmce", "share_of_atoms": 0.143, "formation_energy_eV_per_atom": -0.019, "lies_below_the_elements_reference": true, "structure_is_by_analogy": true}], "energy_above_that_mixture_meV_per_atom": 207}, "notes_on_the_results": {"notes": ["The values with spin–orbit coupling rest on a further run, with no atom moved. All the others leave it out. The coupling's change in the states at the Fermi level is only rough, above all near a band's edge, since its tetrahedra aren't corrected for the bands' curvature.", "The InBi in the mixture lies 63 meV per atom below a measured form, which is in space group P4/nmm (COD 9008957).", "No moments survive from a start with parallel spins."]}, "run_times": {"relaxation_and_ground_state": ["The learned potential PET-MAD, first guess at the structure, which DFT may not use (7 atoms): 15 s on 4 vCPUs (AMD EPYC).", "r²SCAN single point, 3 runs (7 atoms): from 13 s (200 k-points, light settings) to 26 s (80 k-points, spin-polarised) on 4 vCPUs (Intel Xeon), summing to 58 s.", "r²SCAN relaxation, 2 runs (7 atoms): 12 s (585 k-points, 7 steps) and 22 s (405 k-points, 10 steps) on 16 vCPUs.", "r²SCAN single point with band energies (7 atoms, 384 k-points, bands at 206 k-points): 9 s on 16 vCPUs (AMD EPYC).", "r²SCAN single point with density of states (7 atoms, 105 k-points, 840-point k-mesh for the density of states): 19 s on 4 vCPUs (Intel Xeon).", "r²SCAN+SOC single point with density of states (7 atoms, 105 k-points, 840-point k-mesh for the density of states): 50 s on 16 vCPUs (Intel Xeon).", "Together these used 31 vCPU-minutes."]}}